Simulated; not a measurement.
{"formula": "Y3BiO6", "space_group": "Cmc2_1", "property": "orbital make-up of the electronic states", "method": {"name": "r²SCAN, with Löwdin's projections of the states", "program": "our DFT code", "known_error": "In our tests on 61 crystals, our DFT code and VASP agreed within 0.05 eV on a centre and 1 point on a share nine times in ten, but another choice of orbitals often changes a share by 10 to 60% of itself, and typically moves a centre by 0.1 eV, or by 0.3 for an early metal's d and 0.7 for a metal's p."}, "notes": ["Our DFT code projects the states on free atoms' orbitals, made orthogonal by Löwdin's method, and our own script averages over energy, so counts and shares are approximate.", "A shell's centre is the mean energy of the middle 80% of its filled states, over all its element's atoms, and its marks are the means around their 10% and 90% points. Its count includes its share of the bonds, so a formally empty shell has one too.", "What a shell has below the lowest energy that is counted, as in the 2s bands of N, O and F, is left out, so its count can be short.", "Energies are from the valence-band top, and states are counted down to −12 eV, or −17 for Bi 6s. A shell may have gaps between its marks, so its centre is a mean and needn't be a level. Weight in a distant band can pull a mark far out, and the centre too.", "The shares of the highest filled and the lowest empty state are means over any states that are degenerate with them. Those within 0.3 eV can differ, since a flatter band nearby can outweigh that state.", "The rest of the states lies in shells that aren't named, such as most elements' outer s, or in no orbital, as between the atoms. Most metals' empty p shells aren't projected on, so their neighbours' counts and shares take in part of that weight.", "The d shell of Y is wide enough to take in part of the neighbours' states, so its weight in the filled states can be too high.", "These states are calculated without spin–orbit coupling, which would split Bi 6p.", "The remaining notes are on the crystal's structure and ground state.", "With spin–orbit coupling a gap in r²SCAN is usually too narrow, so it needn't be nearer the real one than the gap without."], "structure": {"cell": {"a": 8.876, "b": 11.233, "c": 5.795}, "sites": [["Y", "4a", 0, 0.0999, 0], ["Y", "8b", 0.1956, 0.3942, 0.0501], ["Bi", "4a", 0, 0.3213, 0.5672], ["O", "4a", 0, 0.2788, 0.165], ["O", "4a", 0, 0.4783, 0.8132], ["O", "8b", 0.1629, 0.0196, 0.2705], ["O", "8b", 0.1678, 0.2321, 0.7713]], "relaxed_in": "r²SCAN", "starting_structure": "a calculated one from the Alexandria database"}, "values": {"filled_shells": {"Y 4d": {"electrons_per_atom": 1.2, "centre_eV": -3.23, "lower_mark_eV": -4.8, "upper_mark_eV": -1.9}, "Bi 6s": {"electrons_per_atom": 1.7, "centre_eV": -8.49, "lower_mark_eV": -10.3, "upper_mark_eV": -0.5}, "Bi 6p": {"electrons_per_atom": 1.4, "centre_eV": -4.23, "lower_mark_eV": -5.1, "upper_mark_eV": -2.4}, "O 2p": {"electrons_per_atom": 5.0, "centre_eV": -2.69, "lower_mark_eV": -4.3, "upper_mark_eV": -1.3}}, "shares_within_0.3_eV_of_the_valence_band_top_percent": {"O 2p": 73, "Bi 6s": 18, "Y 4d": 4, "Bi 6p": 2, "the rest": 4}, "shares_within_0.3_eV_of_the_conduction_band_bottom_percent": {"Bi 6p": 46, "Y 4d": 24, "O 2p": 21, "the rest": 8}, "shares_of_the_highest_filled_state_percent": {"O 2p": 70, "Bi 6s": 23, "Y 4d": 3, "Bi 6p": 1, "the rest": 3}, "shares_of_the_lowest_empty_state_percent": {"Bi 6p": 45, "Y 4d": 26, "O 2p": 22, "the rest": 8}}, "ground_state": {"method": "r²SCAN", "program": "our DFT code", "energy_above_hull_meV_per_atom": 96, "magnetic_order": "none"}, "notes_on_the_results": {"notes": ["The remaining notes are on the crystal's structure and ground state.", "Without spin–orbit coupling, a wide gap in r²SCAN of an oxide of Bi is typically within about 10% of the measured edge of absorption."]}, "run_times": {"this_property": ["Our DFT code, r²SCAN single point with density of states (20 atoms, 80 k-points, 640-point k-mesh for the density of states): 59 s on 16 vCPUs (AMD EPYC)."]}}